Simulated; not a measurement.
{"formula": "BiCu2VO6", "space_group": "P-1", "property": "relaxed structure and formation energy", "method": {"name": "r²SCAN", "program": "dft", "known_error": "On oxides and halides in our tests, it missed measured formation enthalpies by 0.07 eV per atom and volumes by 1% on average. Its competing phases and elements may have used any of our builds. Put on one zero, their energies agreed within 0.13 meV per atom in nine of ten, but about one magnetic run in fifty ended in another state."}, "notes": ["A learned potential took the relaxation's first steps, and DFT finished it. No distortion of lower symmetry was looked for, except any that an order of spins or orbitals brings, so the crystal may be unstable against one.", "The values with spin–orbit coupling rest on a further run, with no atom moved and the spins started along c. All the others leave it out. In our tests on four compounds of Pb, formation energies lay 0.12 eV per atom below measured enthalpies on average without the coupling, and 0.03 below with it.", "The hull is built from a list of measured and predicted phases of these elements, in the same method. Most of those were relaxed by a learned potential and then loosely by DFT, which in a few left the potential's cell as it was.", "In our tests the cohesive energies of 22 transition metals missed by 0.4 eV per atom on average, and a compound carries its elements' errors in proportion.", "Without spin–orbit coupling, which lowers free atoms of Tl, Pb, Bi and Po, the cohesive energy is too high.", "A label such as Bi1 counts that element's sites, in the structure's order.", "r²SCAN binds monovalent Cu in oxides too weakly against divalent Cu and the metal, by about 0.1 eV for each Cu atom in our test against measurement. So it makes Cu₂O unstable against CuO and Cu, though the real one is stable.", "r²SCAN can choose the wrong magnetic order, or give one to a crystal that really has none."], "caution": "Some of these results are doubtful; see the notes after them.", "values": {"formation_energy_eV_per_atom": -1.545, "energy_above_hull_meV_per_atom": 33, "cohesive_energy_eV_per_atom": 4.72, "band_gap_eV": 1.18, "gap_is_direct": false, "least_direct_gap_eV": 1.35, "density_g_per_cm3": 6.3, "volume_Å3_per_atom": 12.73, "magnetic_order": "ferrimagnetic", "kind_of_order_is_decided_in_this_method": true, "net_moment_μB_per_formula_unit": 0.0, "formation_energy_with_spin_orbit_eV_per_atom": -1.5, "band_gap_with_spin_orbit_eV": 1.16, "dimensions_of_bonding": 3, "is_polar": false, "nearest_neighbours_Å": {"V–O": 1.67, "Cu–O": 1.91, "Bi–O": 2.2}, "neighbours": {"Bi1": "6 O at 2.26 to 2.70 Å [1 more O at 3.04 Å]", "Bi2": "8 O (4 at 2.25 to 2.29 and 4 at 2.68 to 2.90 Å)", "Bi3": "5 O (4 at 2.20 to 2.33 and 1 at 2.65 Å) [2 more O at 3.17 to 3.23 Å]", "Cu1, Cu5 and Cu6": "5 O (4 at 1.92 to 1.99 and 1 at 2.25 to 2.34 Å)", "Cu2": "5 O at 1.94 to 2.23 Å [CuO₅ square pyramid]", "Cu3": "6 O (4 at 1.91 to 1.97 and 2 at 2.76 to 2.82 Å) [2 more O at 3.24 to 3.32 Å]", "Cu4": "5 O (4 at 1.92 to 1.95 and 1 at 2.61 Å) [1 more O at 2.85 Å]", "V1, V2 and V3": "4 O at 1.67 to 1.78 Å [VO₄ tetrahedron]", "O1, O11 and O17": "1 V at 1.67 to 1.68 Å, 1 Cu at 2.25 to 2.34 Å (V–O–Cu 128 to 169°) and 1 Bi at 2.65 to 2.90 Å", "O2": "1 V at 1.67 Å and 1 Cu at 2.23 Å (V–O–Cu 171°)", "O3, O4, O5, O8, O9 and O10": "2 Cu at 1.92 to 1.98 Å (106 to 118° apart) and 2 Bi at 2.20 to 2.37 Å", "O6 and O18": "1 V at 1.69 Å, 1 Cu at 1.91 to 1.92 Å (V–O–Cu 131 to 133°) and 1 Bi at 2.68 to 2.90 Å", "O7": "1 V at 1.72 Å, 2 Bi at 2.56 and 2.82 Å and 2 Cu at 2.61 and 2.82 Å", "O12, O13, O14 and O15": "1 V at 1.75 to 1.78 Å and 2 Cu at 1.92 to 2.00 Å", "O16": "1 V at 1.76 Å and 3 Cu (1 at 1.96, 1 at 1.98 and 1 at 2.76 Å)"}, "shortest_distances_of_other_pairs_Å": {"Cu–Cu": 2.8, "Cu–V": 3.19, "Bi–Cu": 3.25, "Bi–V": 3.48, "Bi–Bi": 3.64}, "lowest_mixture_of_other_formulas": [{"formula": "BiVO4", "space_group": "I4_1/a", "share_of_atoms": 0.6, "formation_energy_eV_per_atom": -2.116, "structure_is_from": "the Materials Project"}, {"formula": "CuO", "space_group": "C2/c", "share_of_atoms": 0.4, "formation_energy_eV_per_atom": -0.771, "structure_is_from": "the Materials Project"}], "energy_above_that_mixture_meV_per_atom": 33}, "structure": {"cell": {"a": 7.783, "b": 9.009, "c": 12.821, "alpha": 90.64, "beta": 107.66, "gamma": 115.36}, "sites": [["Bi", "2i", 0.0816, 0.0347, 0.1549], ["Bi", "2i", 0.101, 0.7105, 0.4689], ["Bi", "2i", 0.1296, 0.4102, 0.8357], ["Cu", "2i", 0.2343, 0.4668, 0.3617], ["Cu", "2i", 0.238, 0.8208, 0.0251], ["Cu", "2i", 0.2427, 0.1764, 0.7009], ["Cu", "2i", 0.354, 0.8251, 0.2961], ["Cu", "2i", 0.387, 0.5214, 0.6319], ["Cu", "2i", 0.4092, 0.1896, 0.9793], ["V", "2i", 0.2836, 0.8509, 0.7693], ["V", "2i", 0.3132, 0.154, 0.4625], ["V", "2i", 0.3278, 0.4896, 0.1239], ["O", "2i", 0.0351, 0.791, 0.7334], ["O", "2i", 0.0852, 0.3506, 0.0713], ["O", "2i", 0.1351, 0.625, 0.3127], ["O", "2i", 0.158, 0.8159, 0.1563], ["O", "2i", 0.1664, 0.4902, 0.4934], ["O", "2i", 0.1754, 0.1482, 0.5431], ["O", "2i", 0.181, 0.9865, 0.3566], ["O", "2i", 0.1819, 0.0104, 0.0014], ["O", "2i", 0.1832, 0.3625, 0.683], ["O", "2i", 0.201, 0.1895, 0.8444], ["O", "2i", 0.3227, 0.7191, 0.6983], ["O", "2i", 0.3609, 0.6715, 0.0654], ["O", "2i", 0.3773, 0.853, 0.9132], ["O", "2i", 0.3869, 0.3432, 0.4122], ["O", "2i", 0.3957, 0.0513, 0.7319], ["O", "2i", 0.4068, 0.5349, 0.2696], ["O", "2i", 0.471, 0.4119, 0.0932], ["O", "2i", 0.4724, 0.8483, 0.4544]], "relaxed_in": "r²SCAN", "before_relaxation": {"source": "a calculated one from the Materials Project", "space_group": "C2/m", "cell": {"a": 16.666, "b": 7.852, "c": 13.752, "beta": 117.75}, "sites": [["Bi", "4i", 0.0636, 0, 0.1566], ["Bi", "4i", 0.2846, 0, 0.1619], ["Bi", "4i", 0.3793, 0, 0.4677], ["Cu", "8j", 0.0539, 0.1851, 0.6358], ["Cu", "8j", 0.1017, 0.3198, 0.021], ["Cu", "8j", 0.2378, 0.2987, 0.2979], ["V", "4i", 0.1535, 0, 0.4616], ["V", "4i", 0.1846, 0, 0.8769], ["V", "4i", 0.4575, 0, 0.7671], ["O", "4g", 0, 0.1735, 0], ["O", "4h", 0, 0.3276, 0.5], ["O", "4i", 0.0337, 0, 0.4102], ["O", "4i", 0.1338, 0, 0.7292], ["O", "4i", 0.1834, 0, 0.3544], ["O", "4i", 0.3064, 0, 0.937], ["O", "4i", 0.3368, 0, 0.7287], ["O", "4i", 0.4722, 0, 0.0865], ["O", "8j", 0.0211, 0.3225, 0.2869], ["O", "8j", 0.1525, 0.1788, 0.9197], ["O", "8j", 0.158, 0.3377, 0.6862], ["O", "8j", 0.1711, 0.1792, 0.1559], ["O", "8j", 0.1968, 0.1772, 0.544]]}}, "notes_on_the_results": {"notes": ["The crystal's relaxation moved far from the starting structure.", "The crystal's relaxation began in space group C2/m with 60 atoms in the primitive cell, and didn't keep that symmetry.", "Through its 6 O, Bi1 shares edges with 2 Bi and 4 Cu, and corners with 1 Bi (Bi–O–Bi 137°), 3 Cu and 2 V. Through its 8 O, Bi2 shares faces with 2 Cu, edges with 2 Bi and 3 Cu, and corners with 1 Bi, 1 Cu and 4 V. Through its 5 O, Bi3 shares edges with 2 Bi and 2 Cu, and corners with 5 Cu and 1 V. Through its 5 to 6 O, each Cu shares a face with 0 to 1 Bi, edges with 1 to 2 Bi and 0 to 2 Cu, and corners with 0 to 3 Bi, 1 to 4 Cu (Cu–O–Cu 108 to 130°) and 3 to 4 V. Through its 4 O, V1 shares corners with 2 Bi and 6 Cu. Through its 4 O, V2 shares corners with 4 Bi and 6 Cu. Through its 4 O, V3 shares corners with 1 Bi and 7 Cu.", "The formation energy is relative to rhombohedral Bi, fcc Cu, bcc V and O₂ molecules.", "Another structure of this formula, one from the Materials Project in space group C2/m, lies 2 meV per atom above the crystal, which counts as a tie, and has nearly the same volume.", "Its opposed Cu moments are equal, as in an antiferromagnet, and it counts as ferrimagnetic only because no symmetry relates their sites.", "The band gap runs from the top of the valence bands at Γ in the spin of the positive moments to the bottom of the conduction bands at the zone-boundary point k = (0.5, −0.5, 0) in the other. The least direct gap within one spin lies at Γ. Here k is in the reciprocal axes of the conventional cell.", "Without a U, the gap in r²SCAN of a compound with moments on an open d shell can be several times too narrow."]}, "run_times": {"relaxation_and_ground_state": ["The learned potential PET-OMat, first guess at the structure, which DFT may not use (60 atoms): 12 s on 4 vCPUs (AMD EPYC).", "r²SCAN single point, 69 runs: from 15 s (60 atoms, 30 k-points, light settings) to 2.7 min (60 atoms, 60 k-points, spin-polarised) on 16 vCPUs, summing to 71 min.", "r²SCAN relaxation, 6 runs (60 atoms, spin-polarised): from 49 s (12 k-points, 5 steps) to 2.5 min (32 k-points, 7 steps) on 16 vCPUs (AMD EPYC), summing to 8.3 min.", "r²SCAN single point with band energies, 4 runs (60 atoms, spin-polarised): from 53 s (12 k-points, bands at 16 k-points) to 4.0 min (60 k-points, bands at 104 k-points) on 16 vCPUs (AMD EPYC), summing to 9.7 min.", "r²SCAN+SOC single point with band energies (60 atoms, 12 k-points, bands at 16 k-points): 3.1 min on 16 vCPUs (AMD EPYC).", "Together these used 25 vCPU-hours."]}}